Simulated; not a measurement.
{"material": "amorphous Al₀.₆Ga₀.₄O₁.₅ on 4H-SiC", "family": "amorphous insulators on GaN and silicon carbide", "design": {"channel": "4H-SiC", "host": "Al", "guest": "Ga", "share": 0.4, "nitrogen": 0}, "what": "one periodic stack of amorphous Al₀.₆Ga₀.₄O₁.₅ and 4H-SiC(0001), with two interfaces", "formula": "Al28Ga18C120H24O81Si120", "method": "Quenched from the melt with the learned potential PET-MAD, and partly relaxed in r²SCAN with the channel's inner planes held. The barriers use this stack's line-up, HSE06 edges for the channel, and dielectric-dependent PBE0 edges for the vibrating glass. The channel is two mirrored halves, whose backs are capped with hydrogen and face each other across a gap.", "check_against_measurements": {"summary": "Barriers for holes were compared with 18 photoemission values from three groups, mostly of simple oxides on GaN. A change of insulator within one group's values was 0.63 eV off, against 1.03 eV for predicting no change, but among the metal oxides alone it was hardly better than predicting no change. Barriers for electrons failed the same check (1.6 eV off, no better than no change), and oxynitrides, the interface's own dipole and the other properties are unchecked.", "properties": {"barrier for holes": {"bar": "missed, with an error in a change of 0.63 eV, where 0.5 was allowed and predicting no change gives 1.03", "least_change_taken_as_resolved": "0.65 eV"}}, "failed": {"barrier for electrons": "an error in a change of 1.63 eV, against a bar of 0.50 and 1.60 for predicting no change"}}, "known_limit": "Against 12 measured cases on GaN and SiC, ten of this method's conduction edges were within about 0.8 eV, as often high as low. MgO's was about 3 eV too low, and that of an oxide of Al and Ti 1.5 eV too high. So a change in the barrier for electrons between insulators was no better than predicting none.", "caveats": ["By our own rule, a cell is partly crystallised if its cations' strongest Bragg peak is over half a perfect crystal's. Glassy ones have 0.15 to 0.4 of it, and some lie between.", "The hybrid's gaps of these glasses can miss those of real films by about 2 eV either way. Silica's is 9.9 eV against a measured 8.9 (Afanas'ev and Stesmans, 2000), and MgO's barriers on GaN are 2.3 eV for holes and 0.1 for electrons, against a measured 1.2 and 2.8 (Supardan and colleagues, 2019)."], "against_photoemission": "This very pair wasn't compared. In the check's Al₂O₃ on 4H-SiC, the insulator's conduction edge over the channel's valence edge is 0.82 eV below one group's measured value, and the barrier for holes is 0.71 eV above one group's measured value. This design may miss by another amount.", "quench_ps": 13.8, "partly_crystallised": false, "strongest_bragg_peak_of_the_cations": 0.213, "barriers_ev": {"electrons": 0.659, "holes": 2.292}, "r2scan_gap_at_one_k_point_ev": 0.003, "largest_force_left_ev_angstrom": 0.123, "structure_from_learned_potential": {"lattice_angstrom": [[9.228, 5.328, 0.0], [-9.228, 5.328, 0.0], [0.0, 0.0, 44.649]], "sites_fractional": [["Si", 0.0008, 0.5026, 0.615], ["Si", 0.1684, 0.8315, 0.6148], ["Si", 0.0044, 0.0001, 0.6148], ["Si", 0.1701, 0.3371, 0.6136], ["Si", 0.3331, 0.6668, 0.612], ["Si", 0.3331, 0.1703, 0.6148], ["Si", 0.5008, 0.5035, 0.6138], ["Si", 0.6657, 0.8344, 0.6118], ["Si", 0.5026, 0.0011, 0.6141], ["Si", 0.6701, 0.3346, 0.615], ["Si", 0.8283, 0.6672, 0.6151], ["Si", 0.8369, 0.169, 0.6156], ["C", 0.1665, 0.6678, 0.5991], ["C", 0.3336, 0.0012, 0.6009], ["C", 0.1657, 0.168, 0.5994], ["C", 0.3347, 0.5007, 0.5986], ["C", 0.4999, 0.8348, 0.5984], ["C", 0.5024, 0.3358, 0.6006], ["C", 0.6659, 0.6677, 0.5986], ["C", 0.8369, 0.0016, 0.6005], ["C", 0.6698, 0.1681, 0.6001], ["C", 0.8343, 0.5029, 0.6004], ["C", 0.0008, 0.8323, 0.6009], ["C", 0.0017, 0.3361, 0.6004], ["Si", 0.1662, 0.6669, 0.5574], ["Si", 0.3331, 0.0001, 0.5582], ["Si", 0.1661, 0.1667, 0.5576], ["Si", 0.3335, 0.4998, 0.5571], ["Si", 0.4998, 0.8337, 0.557], ["Si", 0.5005, 0.3338, 0.5581], ["Si", 0.6664, 0.6664, 0.5571], ["Si", 0.8345, 0.0008, 0.5579], ["Si", 0.6674, 0.1671, 0.558], ["Si", 0.8335, 0.5006, 0.5581], ["Si", 0.0001, 0.833, 0.5581], ["Si", 0.0, 0.3338, 0.5581], ["C", 0.1667, 0.5, 0.5434], ["C", 0.3333, 0.8333, 0.5434], ["C", 0.1667, 1.0, 0.5434], ["C", 0.3333, 0.3333, 0.5434], ["C", 0.5, 0.6667, 0.5434], ["C", 0.5, 0.1667, 0.5434], ["C", 0.6667, 0.5, 0.5434], ["C", 0.8333, 0.8333, 0.5434], ["C", 0.6667, 1.0, 0.5434], ["C", 0.8333, 0.3333, 0.5434], ["C", 0.0, 0.6667, 0.5434], ["C", 0.0, 0.1667, 0.5434], ["Si", 0.1667, 0.5, 0.501], ["Si", 0.3333, 0.8333, 0.501], ["Si", 0.1667, 1.0, 0.501], ["Si", 0.3333, 0.3333, 0.501], ["Si", 0.5, 0.6667, 0.501], ["Si", 0.5, 0.1667, 0.501], ["Si", 0.6667, 0.5, 0.501], ["Si", 0.8333, 0.8333, 0.501], ["Si", 0.6667, 1.0, 0.501], ["Si", 0.8333, 0.3333, 0.501], ["Si", 0.0, 0.6667, 0.501], ["Si", 0.0, 0.1667, 0.501], ["C", 0.1667, 0.6667, 0.4869], ["C", 0.3333, 0.0, 0.4869], ["C", 0.1667, 0.1667, 0.4869], ["C", 0.3333, 0.5, 0.4869], ["C", 0.5, 0.8333, 0.4869], ["C", 0.5, 0.3333, 0.4869], ["C", 0.6667, 0.6667, 0.4869], ["C", 0.8333, 0.0, 0.4869], ["C", 0.6667, 0.1667, 0.4869], ["C", 0.8333, 0.5, 0.4869], ["C", 0.0, 0.8333, 0.4869], ["C", 0.0, 0.3333, 0.4869], ["Si", 0.1667, 0.6667, 0.4446], ["Si", 0.3333, 0.0, 0.4446], ["Si", 0.1667, 0.1667, 0.4446], ["Si", 0.3333, 0.5, 0.4446], ["Si", 0.5, 0.8333, 0.4446], ["Si", 0.5, 0.3333, 0.4446], ["Si", 0.6667, 0.6667, 0.4446], ["Si", 0.8333, 0.0, 0.4446], ["Si", 0.6667, 0.1667, 0.4446], ["Si", 0.8333, 0.5, 0.4446], ["Si", 0.0, 0.8333, 0.4446], ["Si", 0.0, 0.3333, 0.4446], ["C", 1.0, 0.5, 0.4306], ["C", 0.1667, 0.8333, 0.4306], ["C", 0.0, 0.0, 0.4306], ["C", 0.1667, 0.3333, 0.4306], ["C", 0.3333, 0.6667, 0.4306], ["C", 0.3333, 0.1667, 0.4306], ["C", 0.5, 0.5, 0.4306], ["C", 0.6667, 0.8333, 0.4306], ["C", 0.5, 1.0, 0.4306], ["C", 0.6667, 0.3333, 0.4306], ["C", 0.8333, 0.6667, 0.4306], ["C", 0.8333, 0.1667, 0.4306], ["Si", 1.0, 0.5, 0.3882], ["Si", 0.1667, 0.8333, 0.3882], ["Si", 0.0, 0.0, 0.3882], ["Si", 0.1667, 0.3333, 0.3882], ["Si", 0.3333, 0.6667, 0.3882], ["Si", 0.3333, 0.1667, 0.3882], ["Si", 0.5, 0.5, 0.3882], ["Si", 0.6667, 0.8333, 0.3882], ["Si", 0.5, 1.0, 0.3882], ["Si", 0.6667, 0.3333, 0.3882], ["Si", 0.8333, 0.6667, 0.3882], ["Si", 0.8333, 0.1667, 0.3882], ["C", 0.1667, 0.6667, 0.3741], ["C", 0.3333, 0.0, 0.3741], ["C", 0.1667, 0.1667, 0.3741], ["C", 0.3333, 0.5, 0.3741], ["C", 0.5, 0.8333, 0.3741], ["C", 0.5, 0.3333, 0.3741], ["C", 0.6667, 0.6667, 0.3741], ["C", 0.8333, 0.0, 0.3741], ["C", 0.6667, 0.1667, 0.3741], ["C", 0.8333, 0.5, 0.3741], ["C", 0.0, 0.8333, 0.3741], ["C", 0.0, 0.3333, 0.3741], ["H", 0.1667, 0.6667, 0.3501], ["H", 0.3333, 0.0, 0.3501], ["H", 0.1667, 0.1667, 0.3501], ["H", 0.3333, 0.5, 0.3501], ["H", 0.5, 0.8333, 0.3501], ["H", 0.5, 0.3333, 0.3501], ["H", 0.6667, 0.6667, 0.3501], ["H", 0.8333, 0.0, 0.3501], ["H", 0.6667, 0.1667, 0.3501], ["H", 0.8333, 0.5, 0.3501], ["H", 0.0, 0.8333, 0.3501], ["H", 0.0, 0.3333, 0.3501], ["Si", 0.9978, 0.5011, 0.9982], ["Si", 0.1692, 0.8415, 0.9975], ["Si", 0.0006, 0.0028, 0.0005], ["Si", 0.1612, 0.3285, 0.9999], ["Si", 0.3376, 0.6663, 0.9976], ["Si", 0.3369, 0.1681, 0.0005], ["Si", 0.494, 0.4952, 0.0014], ["Si", 0.6678, 0.8346, 0.9993], ["Si", 0.4976, 0.9985, 0.9991], ["Si", 0.6657, 0.3362, 0.9989], ["Si", 0.8322, 0.6667, 0.0], ["Si", 0.8305, 0.168, 0.9991], ["C", 0.1691, 0.6699, 0.0112], ["C", 0.3345, 0.0017, 0.0145], ["C", 0.1681, 0.1661, 0.0144], ["C", 0.3286, 0.4986, 0.014], ["C", 0.5008, 0.8332, 0.0134], ["C", 0.5, 0.3337, 0.0152], ["C", 0.6633, 0.6655, 0.0139], ["C", 0.8328, 0.0015, 0.0142], ["C", 0.6639, 0.1674, 0.0133], ["C", 0.8329, 0.5009, 0.0138], ["C", 1.0, 0.8346, 0.0139], ["C", 0.9976, 0.3345, 0.0137], ["Si", 0.1674, 0.6675, 0.0548], ["Si", 0.3335, 0.0001, 0.0561], ["Si", 0.167, 0.1663, 0.0564], ["Si", 0.3321, 0.5001, 0.0561], ["Si", 0.5001, 0.8332, 0.0558], ["Si", 0.5002, 0.3331, 0.0567], ["Si", 0.6662, 0.6667, 0.0561], ["Si", 0.833, 0.0002, 0.0562], ["Si", 0.666, 0.1668, 0.0557], ["Si", 0.8334, 0.5, 0.0559], ["Si", 0.0004, 0.8336, 0.0559], ["Si", 0.9994, 0.3337, 0.0558], ["C", 0.1667, 0.5, 0.0704], ["C", 0.3333, 0.8333, 0.0704], ["C", 0.1667, 1.0, 0.0704], ["C", 0.3333, 0.3333, 0.0704], ["C", 0.5, 0.6667, 0.0704], ["C", 0.5, 0.1667, 0.0704], ["C", 0.6667, 0.5, 0.0704], ["C", 0.8333, 0.8333, 0.0704], ["C", 0.6667, 1.0, 0.0704], ["C", 0.8333, 0.3333, 0.0704], ["C", 0.0, 0.6667, 0.0704], ["C", 0.0, 0.1667, 0.0704], ["Si", 0.1667, 0.5, 0.1128], ["Si", 0.3333, 0.8333, 0.1128], ["Si", 0.1667, 1.0, 0.1128], ["Si", 0.3333, 0.3333, 0.1128], ["Si", 0.5, 0.6667, 0.1128], ["Si", 0.5, 0.1667, 0.1128], ["Si", 0.6667, 0.5, 0.1128], ["Si", 0.8333, 0.8333, 0.1128], ["Si", 0.6667, 1.0, 0.1128], ["Si", 0.8333, 0.3333, 0.1128], ["Si", 0.0, 0.6667, 0.1128], ["Si", 0.0, 0.1667, 0.1128], ["C", 0.1667, 0.6667, 0.1269], ["C", 0.3333, 0.0, 0.1269], ["C", 0.1667, 0.1667, 0.1269], ["C", 0.3333, 0.5, 0.1269], ["C", 0.5, 0.8333, 0.1269], ["C", 0.5, 0.3333, 0.1269], ["C", 0.6667, 0.6667, 0.1269], ["C", 0.8333, 0.0, 0.1269], ["C", 0.6667, 0.1667, 0.1269], ["C", 0.8333, 0.5, 0.1269], ["C", 0.0, 0.8333, 0.1269], ["C", 0.0, 0.3333, 0.1269], ["Si", 0.1667, 0.6667, 0.1692], ["Si", 0.3333, 0.0, 0.1692], ["Si", 0.1667, 0.1667, 0.1692], ["Si", 0.3333, 0.5, 0.1692], ["Si", 0.5, 0.8333, 0.1692], ["Si", 0.5, 0.3333, 0.1692], ["Si", 0.6667, 0.6667, 0.1692], ["Si", 0.8333, 0.0, 0.1692], ["Si", 0.6667, 0.1667, 0.1692], ["Si", 0.8333, 0.5, 0.1692], ["Si", 0.0, 0.8333, 0.1692], ["Si", 0.0, 0.3333, 0.1692], ["C", 1.0, 0.5, 0.1832], ["C", 0.1667, 0.8333, 0.1832], ["C", 0.0, 0.0, 0.1832], ["C", 0.1667, 0.3333, 0.1832], ["C", 0.3333, 0.6667, 0.1832], ["C", 0.3333, 0.1667, 0.1832], ["C", 0.5, 0.5, 0.1832], ["C", 0.6667, 0.8333, 0.1832], ["C", 0.5, 1.0, 0.1832], ["C", 0.6667, 0.3333, 0.1832], ["C", 0.8333, 0.6667, 0.1832], ["C", 0.8333, 0.1667, 0.1832], ["Si", 1.0, 0.5, 0.2256], ["Si", 0.1667, 0.8333, 0.2256], ["Si", 0.0, 0.0, 0.2256], ["Si", 0.1667, 0.3333, 0.2256], ["Si", 0.3333, 0.6667, 0.2256], ["Si", 0.3333, 0.1667, 0.2256], ["Si", 0.5, 0.5, 0.2256], ["Si", 0.6667, 0.8333, 0.2256], ["Si", 0.5, 1.0, 0.2256], ["Si", 0.6667, 0.3333, 0.2256], ["Si", 0.8333, 0.6667, 0.2256], ["Si", 0.8333, 0.1667, 0.2256], ["C", 0.1667, 0.6667, 0.2397], ["C", 0.3333, 0.0, 0.2397], ["C", 0.1667, 0.1667, 0.2397], ["C", 0.3333, 0.5, 0.2397], ["C", 0.5, 0.8333, 0.2397], ["C", 0.5, 0.3333, 0.2397], ["C", 0.6667, 0.6667, 0.2397], ["C", 0.8333, 0.0, 0.2397], ["C", 0.6667, 0.1667, 0.2397], ["C", 0.8333, 0.5, 0.2397], ["C", 0.0, 0.8333, 0.2397], ["C", 0.0, 0.3333, 0.2397], ["H", 0.1667, 0.6667, 0.2637], ["H", 0.3333, 0.0, 0.2637], ["H", 0.1667, 0.1667, 0.2637], ["H", 0.3333, 0.5, 0.2637], ["H", 0.5, 0.8333, 0.2637], ["H", 0.5, 0.3333, 0.2637], ["H", 0.6667, 0.6667, 0.2637], ["H", 0.8333, 0.0, 0.2637], ["H", 0.6667, 0.1667, 0.2637], ["H", 0.8333, 0.5, 0.2637], ["H", 0.0, 0.8333, 0.2637], ["H", 0.0, 0.3333, 0.2637], ["O", 0.3573, 0.8673, 0.805], ["O", 0.458, 0.1868, 0.7997], ["O", 0.8131, 0.2621, 0.7104], ["O", 0.324, 0.6582, 0.648], ["Al", 0.1257, 0.6442, 0.6762], ["O", 0.1294, 0.848, 0.8761], ["O", 0.1818, 0.9783, 0.8156], ["O", 0.5656, 0.8541, 0.855], ["Al", 0.9593, 0.4394, 0.8036], ["O", 0.5078, 0.9947, 0.6499], ["O", 0.864, 0.8059, 0.9112], ["O", 0.6407, 0.3209, 0.8549], ["O", 0.682, 0.8382, 0.9621], ["O", 0.4914, 0.678, 0.6915], ["Al", 0.2009, 0.7428, 0.8919], ["Ga", 0.7164, 0.9681, 0.8237], ["Ga", 0.9858, 0.1575, 0.7776], ["Al", 0.3796, 0.7007, 0.7216], ["Al", 0.1264, 0.1885, 0.9348], ["Al", 0.8426, 0.8398, 0.9491], ["Ga", 0.8629, 0.6271, 0.7883], ["O", 0.3982, 0.8646, 0.7054], ["Al", 0.3286, 0.5159, 0.6731], ["O", 0.3585, 0.2366, 0.7481], ["Ga", 0.257, 0.4903, 0.7774], ["O", 0.6785, 0.4665, 0.7084], ["O", 0.993, 0.9963, 0.8629], ["O", 0.1104, 0.5622, 0.9016], ["Ga", 0.272, 0.8934, 0.8407], ["O", 0.1021, 0.0709, 0.7682], ["Ga", 0.5378, 0.8791, 0.6749], ["O", 0.8382, 0.5389, 0.8954], ["O", 0.6572, 0.6615, 0.8673], ["Al", 0.0057, 0.9449, 0.8251], ["O", 0.6748, 0.0805, 0.8015], ["Al", 0.8298, 0.6463, 0.7171], ["O", 0.3475, 0.5388, 0.8591], ["O", 0.9901, 0.0039, 0.9635], ["O", 0.9559, 0.4479, 0.8449], ["Al", 0.8694, 0.1508, 0.6893], ["O", 0.2788, 0.952, 0.7568], ["O", 0.2703, 0.6544, 0.7547], ["Al", 0.1585, 0.511, 0.8506], ["O", 0.5954, 0.5092, 0.8107], ["O", 0.3538, 0.1759, 0.9634], ["Al", 0.8001, 0.1461, 0.9257], ["O", 0.47, 0.4677, 0.9652], ["O", 0.7722, 0.7674, 0.7034], ["O", 0.4496, 0.0344, 0.8615], ["O", 0.042, 0.1776, 0.6989], ["O", 0.8477, 0.1721, 0.6514], ["O", 0.8214, 0.682, 0.7544], ["Ga", 0.2183, 0.7694, 0.7754], ["Ga", 0.4724, 0.3389, 0.7155], ["O", 0.957, 0.1349, 0.9133], ["Al", 0.5931, 0.0055, 0.8749], ["O", 0.9086, 0.2892, 0.7779], ["O", 0.4652, 0.1896, 0.9143], ["O", 0.8319, 0.6833, 0.964], ["Al", 0.7248, 0.8768, 0.7278], ["Al", 0.6951, 0.6707, 0.8292], ["O", 0.8822, 0.7523, 0.8209], ["O", 0.3356, 0.8704, 0.9159], ["O", 0.4979, 0.1905, 0.7003], ["O", 0.37, 0.6675, 0.9608], ["Al", 0.6562, 0.6859, 0.67], ["Ga", 0.9469, 0.4857, 0.9239], ["O", 0.1823, 0.876, 0.9622], ["O", 0.2804, 0.3621, 0.9164], ["Al", 0.2759, 0.0974, 0.78], ["O", 0.9179, 0.0423, 0.8125], ["Al", 0.314, 0.0176, 0.9371], ["O", 0.8214, 0.1684, 0.9634], ["Al", 0.5025, 0.6886, 0.8728], ["Al", 0.6042, 0.351, 0.8157], ["O", 0.1683, 0.0544, 0.9185], ["Al", 0.0396, 0.9257, 0.8939], ["Ga", 0.5127, 0.6494, 0.7805], ["O", 0.2436, 0.7127, 0.855], ["O", 0.1473, 0.3214, 0.7569], ["Ga", 0.1692, 0.189, 0.7319], ["O", 0.6486, 0.779, 0.8075], ["O", 0.6313, 0.9979, 0.9132], ["O", 0.1475, 0.306, 0.9644], ["O", 0.6563, 0.347, 0.9629], ["O", 0.1462, 0.4765, 0.8099], ["O", 0.682, 0.3402, 0.6506], ["O", 0.8295, 0.3024, 0.905], ["Al", 0.8165, 0.3923, 0.8713], ["O", 0.1068, 0.3192, 0.8617], ["O", 0.3282, 0.3606, 0.6973], ["Ga", 0.2885, 0.3556, 0.8747], ["O", 0.5672, 0.4974, 0.9167], ["O", 0.1879, 0.0489, 0.7014], ["O", 0.1923, 0.3469, 0.6503], ["O", 0.0057, 0.7036, 0.699], ["O", 0.8338, 0.0413, 0.7492], ["O", 0.708, 0.9802, 0.6982], ["Ga", 0.6916, 0.3081, 0.6894], ["Al", 0.4739, 0.8457, 0.9355], ["O", 0.6558, 0.8285, 0.6483], ["O", 0.3554, 0.2502, 0.8581], ["Ga", 0.4052, 0.0257, 0.723], ["O", 0.0277, 0.0048, 0.6519], ["O", 0.1618, 0.8137, 0.6525], ["O", 0.781, 0.4296, 0.7988], ["O", 0.5013, 0.5273, 0.6505], ["O", 0.9887, 0.5009, 0.9624], ["O", 0.4755, 0.699, 0.9114], ["Ga", 0.954, 0.1467, 0.8711], ["Al", 0.4696, 0.2026, 0.8749], ["O", 0.5656, 0.0901, 0.7501], ["Ga", 0.5013, 0.041, 0.7896], ["Al", 0.7316, 0.6204, 0.8998], ["Al", 0.5129, 0.3367, 0.9414], ["O", 0.8052, 0.6775, 0.6509], ["O", 0.319, 0.1771, 0.65], ["Ga", 0.069, 0.8863, 0.679], ["Ga", 0.7632, 0.1747, 0.7509], ["Al", 0.414, 0.5364, 0.9341], ["O", 0.0383, 0.6319, 0.7881], ["Al", 0.1889, 0.1912, 0.6731], ["O", 0.4808, 0.9794, 0.9628], ["O", 0.0085, 0.5123, 0.6511], ["O", 0.555, 0.764, 0.7456], ["O", 0.2211, 0.5749, 0.6977], ["O", 0.7736, 0.1079, 0.8591]]}, "structure_after_r2scan": {"lattice_angstrom": [[9.228, 5.328, 0.0], [-9.228, 5.328, 0.0], [0.0, 0.0, 44.649]], "sites_fractional": [["Si", 0.0008, 0.5017, 0.6154], ["Si", 0.1683, 0.8301, 0.6151], ["Si", 0.004, 0.9987, 0.6151], ["Si", 0.17, 0.3361, 0.6139], ["Si", 0.3329, 0.6657, 0.6124], ["Si", 0.3335, 0.1693, 0.6152], ["Si", 0.5007, 0.5024, 0.614], ["Si", 0.6655, 0.8333, 0.6122], ["Si", 0.5025, 1.0, 0.6146], ["Si", 0.6701, 0.3335, 0.6155], ["Si", 0.8285, 0.6665, 0.6153], ["Si", 0.8366, 0.1678, 0.616], ["C", 0.1661, 0.6662, 0.5993], ["C", 0.3332, 0.9998, 0.6011], ["C", 0.1651, 0.1665, 0.5996], ["C", 0.3342, 0.4994, 0.5987], ["C", 0.4993, 0.8332, 0.5987], ["C", 0.5018, 0.3341, 0.6008], ["C", 0.6654, 0.6664, 0.5987], ["C", 0.836, 0.0, 0.6007], ["C", 0.6688, 0.1663, 0.6004], ["C", 0.8335, 0.5012, 0.6006], ["C", 0.0004, 0.8308, 0.601], ["C", 0.0008, 0.3342, 0.6006], ["Si", 0.1664, 0.6671, 0.5576], ["Si", 0.3334, 0.0002, 0.5584], ["Si", 0.1664, 0.1669, 0.5577], ["Si", 0.3338, 0.5, 0.5572], ["Si", 0.5, 0.8338, 0.5572], ["Si", 0.5008, 0.334, 0.5583], ["Si", 0.6666, 0.6665, 0.5572], ["Si", 0.8347, 0.0009, 0.5581], ["Si", 0.6677, 0.1672, 0.5582], ["Si", 0.8338, 0.5009, 0.5583], ["Si", 0.0003, 0.833, 0.5583], ["Si", 0.0003, 0.3339, 0.5582], ["C", 0.1667, 0.5, 0.5434], ["C", 0.3333, 0.8333, 0.5434], ["C", 0.1667, 1.0, 0.5434], ["C", 0.3333, 0.3333, 0.5434], ["C", 0.5, 0.6667, 0.5434], ["C", 0.5, 0.1667, 0.5434], ["C", 0.6667, 0.5, 0.5434], ["C", 0.8333, 0.8333, 0.5434], ["C", 0.6667, 1.0, 0.5434], ["C", 0.8333, 0.3333, 0.5434], ["C", 0.0, 0.6667, 0.5434], ["C", 0.0, 0.1667, 0.5434], ["Si", 0.1667, 0.5, 0.501], ["Si", 0.3333, 0.8333, 0.501], ["Si", 0.1667, 1.0, 0.501], ["Si", 0.3333, 0.3333, 0.501], ["Si", 0.5, 0.6667, 0.501], ["Si", 0.5, 0.1667, 0.501], ["Si", 0.6667, 0.5, 0.501], ["Si", 0.8333, 0.8333, 0.501], ["Si", 0.6667, 1.0, 0.501], ["Si", 0.8333, 0.3333, 0.501], ["Si", 0.0, 0.6667, 0.501], ["Si", 0.0, 0.1667, 0.501], ["C", 0.1667, 0.6667, 0.4869], ["C", 0.3333, 0.0, 0.4869], ["C", 0.1667, 0.1667, 0.4869], ["C", 0.3333, 0.5, 0.4869], ["C", 0.5, 0.8333, 0.4869], ["C", 0.5, 0.3333, 0.4869], ["C", 0.6667, 0.6667, 0.4869], ["C", 0.8333, 0.0, 0.4869], ["C", 0.6667, 0.1667, 0.4869], ["C", 0.8333, 0.5, 0.4869], ["C", 0.0, 0.8333, 0.4869], ["C", 0.0, 0.3333, 0.4869], ["Si", 0.1667, 0.6667, 0.4446], ["Si", 0.3333, 0.0, 0.4446], ["Si", 0.1667, 0.1667, 0.4446], ["Si", 0.3333, 0.5, 0.4446], ["Si", 0.5, 0.8333, 0.4446], ["Si", 0.5, 0.3333, 0.4446], ["Si", 0.6667, 0.6667, 0.4446], ["Si", 0.8333, 0.0, 0.4446], ["Si", 0.6667, 0.1667, 0.4446], ["Si", 0.8333, 0.5, 0.4446], ["Si", 0.0, 0.8333, 0.4446], ["Si", 0.0, 0.3333, 0.4446], ["C", 1.0, 0.5, 0.4306], ["C", 0.1667, 0.8333, 0.4306], ["C", 0.0, 0.0, 0.4306], ["C", 0.1667, 0.3333, 0.4306], ["C", 0.3333, 0.6667, 0.4306], ["C", 0.3333, 0.1667, 0.4306], ["C", 0.5, 0.5, 0.4306], ["C", 0.6667, 0.8333, 0.4306], ["C", 0.5, 1.0, 0.4306], ["C", 0.6667, 0.3333, 0.4306], ["C", 0.8333, 0.6667, 0.4306], ["C", 0.8333, 0.1667, 0.4306], ["Si", 1.0, 0.5, 0.3882], ["Si", 0.1667, 0.8333, 0.3882], ["Si", 0.0, 0.0, 0.3882], ["Si", 0.1667, 0.3333, 0.3882], ["Si", 0.3333, 0.6667, 0.3882], ["Si", 0.3333, 0.1667, 0.3882], ["Si", 0.5, 0.5, 0.3882], ["Si", 0.6667, 0.8333, 0.3882], ["Si", 0.5, 1.0, 0.3882], ["Si", 0.6667, 0.3333, 0.3882], ["Si", 0.8333, 0.6667, 0.3882], ["Si", 0.8333, 0.1667, 0.3882], ["C", 0.1667, 0.6667, 0.3741], ["C", 0.3333, 0.0, 0.3741], ["C", 0.1667, 0.1667, 0.3741], ["C", 0.3333, 0.5, 0.3741], ["C", 0.5, 0.8333, 0.3741], ["C", 0.5, 0.3333, 0.3741], ["C", 0.6667, 0.6667, 0.3741], ["C", 0.8333, 0.0, 0.3741], ["C", 0.6667, 0.1667, 0.3741], ["C", 0.8333, 0.5, 0.3741], ["C", 0.0, 0.8333, 0.3741], ["C", 0.0, 0.3333, 0.3741], ["H", 0.1667, 0.6667, 0.3501], ["H", 0.3333, 0.0, 0.3501], ["H", 0.1667, 0.1667, 0.3501], ["H", 0.3333, 0.5, 0.3501], ["H", 0.5, 0.8333, 0.3501], ["H", 0.5, 0.3333, 0.3501], ["H", 0.6667, 0.6667, 0.3501], ["H", 0.8333, 0.0, 0.3501], ["H", 0.6667, 0.1667, 0.3501], ["H", 0.8333, 0.5, 0.3501], ["H", 0.0, 0.8333, 0.3501], ["H", 0.0, 0.3333, 0.3501], ["Si", 0.9979, 0.5001, 0.9981], ["Si", 0.1694, 0.8404, 0.9975], ["Si", 0.0002, 0.0015, 0.0005], ["Si", 0.161, 0.3271, 0.9996], ["Si", 0.3379, 0.6649, 0.9976], ["Si", 0.3368, 0.1668, 0.0004], ["Si", 0.4938, 0.4937, 0.0012], ["Si", 0.6677, 0.8332, 0.9993], ["Si", 0.4973, 0.9965, 0.9991], ["Si", 0.6658, 0.3353, 0.9988], ["Si", 0.8323, 0.6658, 0.9999], ["Si", 0.8303, 0.167, 0.999], ["C", 0.1684, 0.668, 0.0112], ["C", 0.3341, 0.0, 0.0145], ["C", 0.1675, 0.1643, 0.0143], ["C", 0.3277, 0.4965, 0.0139], ["C", 0.5005, 0.8313, 0.0135], ["C", 0.4995, 0.3321, 0.0152], ["C", 0.6625, 0.6635, 0.0139], ["C", 0.8321, 0.0003, 0.0142], ["C", 0.663, 0.1656, 0.0133], ["C", 0.8325, 0.4996, 0.0138], ["C", 0.9994, 0.833, 0.014], ["C", 0.997, 0.3328, 0.0137], ["Si", 0.1677, 0.6676, 0.0548], ["Si", 0.3338, 0.0004, 0.0561], ["Si", 0.1672, 0.1664, 0.0563], ["Si", 0.3323, 0.5001, 0.056], ["Si", 0.5004, 0.8333, 0.0558], ["Si", 0.5005, 0.3332, 0.0566], ["Si", 0.6662, 0.6666, 0.0561], ["Si", 0.8332, 0.0005, 0.0561], ["Si", 0.6661, 0.1669, 0.0556], ["Si", 0.8335, 0.5001, 0.0558], ["Si", 0.0008, 0.8338, 0.056], ["Si", 0.9997, 0.3339, 0.0557], ["C", 0.1667, 0.5, 0.0704], ["C", 0.3333, 0.8333, 0.0704], ["C", 0.1667, 1.0, 0.0704], ["C", 0.3333, 0.3333, 0.0704], ["C", 0.5, 0.6667, 0.0704], ["C", 0.5, 0.1667, 0.0704], ["C", 0.6667, 0.5, 0.0704], ["C", 0.8333, 0.8333, 0.0704], ["C", 0.6667, 1.0, 0.0704], ["C", 0.8333, 0.3333, 0.0704], ["C", 0.0, 0.6667, 0.0704], ["C", 0.0, 0.1667, 0.0704], ["Si", 0.1667, 0.5, 0.1128], ["Si", 0.3333, 0.8333, 0.1128], ["Si", 0.1667, 1.0, 0.1128], ["Si", 0.3333, 0.3333, 0.1128], ["Si", 0.5, 0.6667, 0.1128], ["Si", 0.5, 0.1667, 0.1128], ["Si", 0.6667, 0.5, 0.1128], ["Si", 0.8333, 0.8333, 0.1128], ["Si", 0.6667, 1.0, 0.1128], ["Si", 0.8333, 0.3333, 0.1128], ["Si", 0.0, 0.6667, 0.1128], ["Si", 0.0, 0.1667, 0.1128], ["C", 0.1667, 0.6667, 0.1269], ["C", 0.3333, 0.0, 0.1269], ["C", 0.1667, 0.1667, 0.1269], ["C", 0.3333, 0.5, 0.1269], ["C", 0.5, 0.8333, 0.1269], ["C", 0.5, 0.3333, 0.1269], ["C", 0.6667, 0.6667, 0.1269], ["C", 0.8333, 0.0, 0.1269], ["C", 0.6667, 0.1667, 0.1269], ["C", 0.8333, 0.5, 0.1269], ["C", 0.0, 0.8333, 0.1269], ["C", 0.0, 0.3333, 0.1269], ["Si", 0.1667, 0.6667, 0.1692], ["Si", 0.3333, 0.0, 0.1692], ["Si", 0.1667, 0.1667, 0.1692], ["Si", 0.3333, 0.5, 0.1692], ["Si", 0.5, 0.8333, 0.1692], ["Si", 0.5, 0.3333, 0.1692], ["Si", 0.6667, 0.6667, 0.1692], ["Si", 0.8333, 0.0, 0.1692], ["Si", 0.6667, 0.1667, 0.1692], ["Si", 0.8333, 0.5, 0.1692], ["Si", 0.0, 0.8333, 0.1692], ["Si", 0.0, 0.3333, 0.1692], ["C", 1.0, 0.5, 0.1832], ["C", 0.1667, 0.8333, 0.1832], ["C", 0.0, 0.0, 0.1832], ["C", 0.1667, 0.3333, 0.1832], ["C", 0.3333, 0.6667, 0.1832], ["C", 0.3333, 0.1667, 0.1832], ["C", 0.5, 0.5, 0.1832], ["C", 0.6667, 0.8333, 0.1832], ["C", 0.5, 1.0, 0.1832], ["C", 0.6667, 0.3333, 0.1832], ["C", 0.8333, 0.6667, 0.1832], ["C", 0.8333, 0.1667, 0.1832], ["Si", 1.0, 0.5, 0.2256], ["Si", 0.1667, 0.8333, 0.2256], ["Si", 0.0, 0.0, 0.2256], ["Si", 0.1667, 0.3333, 0.2256], ["Si", 0.3333, 0.6667, 0.2256], ["Si", 0.3333, 0.1667, 0.2256], ["Si", 0.5, 0.5, 0.2256], ["Si", 0.6667, 0.8333, 0.2256], ["Si", 0.5, 1.0, 0.2256], ["Si", 0.6667, 0.3333, 0.2256], ["Si", 0.8333, 0.6667, 0.2256], ["Si", 0.8333, 0.1667, 0.2256], ["C", 0.1667, 0.6667, 0.2397], ["C", 0.3333, 0.0, 0.2397], ["C", 0.1667, 0.1667, 0.2397], ["C", 0.3333, 0.5, 0.2397], ["C", 0.5, 0.8333, 0.2397], ["C", 0.5, 0.3333, 0.2397], ["C", 0.6667, 0.6667, 0.2397], ["C", 0.8333, 0.0, 0.2397], ["C", 0.6667, 0.1667, 0.2397], ["C", 0.8333, 0.5, 0.2397], ["C", 0.0, 0.8333, 0.2397], ["C", 0.0, 0.3333, 0.2397], ["H", 0.1667, 0.6667, 0.2637], ["H", 0.3333, 0.0, 0.2637], ["H", 0.1667, 0.1667, 0.2637], ["H", 0.3333, 0.5, 0.2637], ["H", 0.5, 0.8333, 0.2637], ["H", 0.5, 0.3333, 0.2637], ["H", 0.6667, 0.6667, 0.2637], ["H", 0.8333, 0.0, 0.2637], ["H", 0.6667, 0.1667, 0.2637], ["H", 0.8333, 0.5, 0.2637], ["H", 0.0, 0.8333, 0.2637], ["H", 0.0, 0.3333, 0.2637], ["O", 0.3574, 0.8613, 0.8052], ["O", 0.4564, 0.1817, 0.7997], ["O", 0.8107, 0.2571, 0.7107], ["O", 0.3237, 0.6552, 0.6484], ["Al", 0.1251, 0.6412, 0.6765], ["O", 0.1284, 0.842, 0.8763], ["O", 0.1811, 0.973, 0.8157], ["O", 0.565, 0.8498, 0.8551], ["Al", 0.9593, 0.4347, 0.8037], ["O", 0.5071, 0.9917, 0.6505], ["O", 0.8637, 0.8016, 0.911], ["O", 0.6399, 0.3169, 0.8549], ["O", 0.6814, 0.8352, 0.9622], ["O", 0.4906, 0.6733, 0.6919], ["Al", 0.2006, 0.7372, 0.8919], ["Ga", 0.7161, 0.9646, 0.8238], ["Ga", 0.9847, 0.1523, 0.7778], ["Al", 0.3779, 0.6955, 0.7218], ["Al", 0.1258, 0.1848, 0.9346], ["Al", 0.8416, 0.8373, 0.9487], ["Ga", 0.863, 0.6221, 0.7884], ["O", 0.3972, 0.8596, 0.7057], ["Al", 0.3276, 0.5121, 0.6734], ["O", 0.3575, 0.2312, 0.748], ["Ga", 0.2566, 0.4854, 0.7777], ["O", 0.6772, 0.4617, 0.7087], ["O", 0.9928, 0.9916, 0.8629], ["O", 0.1113, 0.5574, 0.9022], ["Ga", 0.2716, 0.8882, 0.8407], ["O", 0.1008, 0.0655, 0.7683], ["Ga", 0.5361, 0.8745, 0.6752], ["O", 0.8378, 0.5341, 0.8953], ["O", 0.6567, 0.6574, 0.8673], ["Al", 0.0052, 0.94, 0.8251], ["O", 0.6737, 0.0763, 0.8018], ["Al", 0.8285, 0.6419, 0.7173], ["O", 0.3475, 0.5348, 0.8594], ["O", 0.989, 0.0004, 0.9635], ["O", 0.956, 0.4433, 0.8449], ["Al", 0.8672, 0.1463, 0.6897], ["O", 0.2785, 0.9463, 0.7569], ["O", 0.271, 0.6499, 0.7551], ["Al", 0.1581, 0.5062, 0.8507], ["O", 0.5944, 0.5044, 0.8105], ["O", 0.3539, 0.1728, 0.9634], ["Al", 0.7995, 0.1419, 0.9257], ["O", 0.4688, 0.4639, 0.9652], ["O", 0.7714, 0.7634, 0.7036], ["O", 0.4485, 0.0293, 0.8619], ["O", 0.04, 0.1733, 0.6993], ["O", 0.8465, 0.169, 0.6519], ["O", 0.8194, 0.6764, 0.7546], ["Ga", 0.2182, 0.7643, 0.7756], ["Ga", 0.4706, 0.3323, 0.7154], ["O", 0.9563, 0.1307, 0.9135], ["Al", 0.5929, 0.0014, 0.8749], ["O", 0.9083, 0.2846, 0.7781], ["O", 0.4654, 0.186, 0.9143], ["O", 0.832, 0.6821, 0.964], ["Al", 0.7242, 0.8727, 0.728], ["Al", 0.694, 0.6658, 0.8291], ["O", 0.8813, 0.7472, 0.821], ["O", 0.3334, 0.8654, 0.9162], ["O", 0.4967, 0.1843, 0.7002], ["O", 0.3717, 0.6652, 0.961], ["Al", 0.6552, 0.6818, 0.6703], ["Ga", 0.9464, 0.4814, 0.9238], ["O", 0.1819, 0.8739, 0.9622], ["O", 0.2804, 0.3582, 0.9166], ["Al", 0.2744, 0.0912, 0.7799], ["O", 0.9176, 0.0378, 0.8128], ["Al", 0.3136, 0.0144, 0.9369], ["O", 0.8205, 0.1654, 0.9633], ["Al", 0.5024, 0.6848, 0.8729], ["Al", 0.6031, 0.3457, 0.8155], ["O", 0.1668, 0.0497, 0.9186], ["Al", 0.0395, 0.9212, 0.8938], ["Ga", 0.5128, 0.6463, 0.7809], ["O", 0.2433, 0.7073, 0.8551], ["O", 0.1474, 0.3167, 0.7573], ["Ga", 0.1679, 0.1844, 0.7321], ["O", 0.6476, 0.7751, 0.8077], ["O", 0.6306, 0.9941, 0.9133], ["O", 0.1468, 0.3025, 0.9643], ["O", 0.6559, 0.345, 0.9629], ["O", 0.1463, 0.4719, 0.8101], ["O", 0.6811, 0.3374, 0.651], ["O", 0.8284, 0.298, 0.9051], ["Al", 0.816, 0.3872, 0.8711], ["O", 0.1063, 0.315, 0.8623], ["O", 0.327, 0.3567, 0.6975], ["Ga", 0.2881, 0.3515, 0.8748], ["O", 0.5682, 0.4945, 0.9168], ["O", 0.1847, 0.0444, 0.7014], ["O", 0.1911, 0.344, 0.6506], ["O", 0.0045, 0.7001, 0.6992], ["O", 0.8322, 0.0361, 0.7494], ["O", 0.7061, 0.9754, 0.6985], ["Ga", 0.6897, 0.3031, 0.6896], ["Al", 0.4731, 0.8424, 0.9355], ["O", 0.6544, 0.8246, 0.6488], ["O", 0.3536, 0.2448, 0.8584], ["Ga", 0.4049, 0.0207, 0.7233], ["O", 0.027, 0.0021, 0.6521], ["O", 0.1613, 0.8104, 0.6527], ["O", 0.7807, 0.425, 0.7991], ["O", 0.5003, 0.5244, 0.6507], ["O", 0.9885, 0.4991, 0.9623], ["O", 0.4765, 0.6963, 0.9116], ["Ga", 0.9533, 0.1419, 0.871], ["Al", 0.4686, 0.1979, 0.8748], ["O", 0.5647, 0.0848, 0.7503], ["Ga", 0.5003, 0.0359, 0.7898], ["Al", 0.7318, 0.6162, 0.8995], ["Al", 0.5123, 0.3333, 0.9412], ["O", 0.8048, 0.6756, 0.6511], ["O", 0.3181, 0.1755, 0.6504], ["Ga", 0.0673, 0.8821, 0.6789], ["Ga", 0.7621, 0.17, 0.7514], ["Al", 0.4144, 0.5333, 0.934], ["O", 0.0384, 0.6276, 0.7883], ["Al", 0.1868, 0.1879, 0.6733], ["O", 0.4787, 0.9751, 0.9629], ["O", 0.0076, 0.5103, 0.6514], ["O", 0.5544, 0.758, 0.7455], ["O", 0.219, 0.5702, 0.6979], ["O", 0.7733, 0.1039, 0.8593]]}, "definitions": "The barrier for holes is the channel's valence edge less the insulator's, and that for electrons is the insulator's conduction edge less the channel's. By our own rule, the glass's valence edge passes over one filled level for every 20 anions, which in oxides usually puts it 0.2 to 0.7 eV under the highest, and with nitrogen can put it further. Its conduction edge passes over up to as many empty levels that are spread over fewer than ten atoms.", "run_times": ["r²SCAN and HSE06 on the channel's crystal (8 atoms): 8 s on 16 vCPUs (Intel Xeon).", "melt, quench and vibrations of the glass with PET-MAD, 6 runs (125 atoms): 2,132 to 4,314 s each on 4 vCPUs (AMD EPYC).", "r²SCAN relaxation of the glass in the DFT code, 6 runs (125 atoms): 94 to 353 s each on 16 vCPUs (AMD EPYC, Intel Xeon).", "levels of the glass in the DFT code, once with HSE06 and twice with dielectric-dependent PBE0, 6 runs (125 atoms): 272 to 484 s each on 16 vCPUs (AMD EPYC, Intel Xeon).", "melt and quench of the insulator on the channel with PET-MAD, 10 runs (295 atoms): 726 to 2,389 s each on 16 vCPUs (AMD EPYC, Intel Xeon).", "r²SCAN relaxation of the stack in the DFT code, 10 runs (391 atoms): 190 to 354 s each on 16 vCPUs (Intel Xeon)."]}